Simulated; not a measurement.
{"series": "HCN* → CH* + N* on Ru(0001)", "what_changes": "the layer that covers the face", "about": "These values are gathered from the members' own records, and the series may have further members that aren't given here. A pair of members is compared in the methods that have both. The methods disagree on it if two put it in opposite orders, each by more than any stated margin, and it's otherwise too close to tell if one is within that margin. Signs are counted likewise. A percentage is null where the mean size is within the margin. Agreement between methods doesn't show that they're right.", "quantities": [{"quantity": "the top above the free molecule, in eV", "methods_and_checks": ["Plane-wave PAW DFT. rev-vdW-DF2 made the structures and vibrations, from starts that learned potentials proposed, and r²SCAN+rVV10, optB88-vdW and RPBE are single points on those structures. optB88-vdW is close kin to rev-vdW-DF2, so their agreement shows little. RPBE has no dispersion, so it binds large fragments too weakly, to the slab and to each other. A star marks what is adsorbed. Energies are electronic, with no zero-point energy unless they say so. PET-MAD ran with D3 dispersion. A covered cell keeps its whole layer, and no barrier to getting through that is counted. Against 15 barriers of small molecules on Ru, Rh, Ir and NiAl, derived from measurements (three are those of functionals that match molecular beams, one of them RPBE), the mean absolute error was 0.41 eV (46% of the mean size) in rev-vdW-DF2, 0.50 (55%) in r²SCAN+rVV10, 0.35 (39%) in optB88-vdW and 0.16 (18%) in RPBE. On average rev-vdW-DF2 put the 7 from the gas 0.56 eV (77%) too low, the 5 splittings on the surface 0.29 eV (31%) too low and the 3 recombinations 0.28 eV (22%) too high. In rev-vdW-DF2, 29 differences between them of over 0.2 eV (0.87 on average) were 58% off, and 86% had the right sign. So rev-vdW-DF2 missed our pass mark (0.2 eV and 25%, with differences under 50% off and 85% right in sign). RPBE met it. Trends between faces are barely tested. No measured case had a halogen, a precursor or a large ligand, or was on Mo or a silicide. That check is of clean faces. Among spectators only two values were checked, water's binding among O on Ru and CO's barrier to burning among O on Rh (with 0.44 of a layer, against the measured 0.5), and the mean absolute error was 0.18 eV (20% of the mean size) in rev-vdW-DF2, 0.33 (37%) in r²SCAN+rVV10, 0.18 (21%) in optB88-vdW and 0.27 (30%) in RPBE. These are too few for a pass."], "members": [{"member": "none", "rev-vdW-DF2": -1.41, "r²SCAN+rVV10": -1.62, "optB88-vdW": -1.23, "RPBE": -0.57}, {"member": "N*, 6 in the cell, or 5.9 a nm²", "note": "Its own record lists doubts.", "rev-vdW-DF2": -0.05, "r²SCAN+rVV10": -0.11, "optB88-vdW": 0.16, "RPBE": 0.81}, {"member": "F*, 8 in the cell, or 7.9 a nm²", "note": "Its own record lists doubts. ", "rev-vdW-DF2": -0.38, "r²SCAN+rVV10": -0.62, "optB88-vdW": -0.25, "RPBE": 0.64}, {"member": "CH*, 10 in the cell, or 9.8 a nm²", "note": "Its own record lists doubts.", "rev-vdW-DF2": -0.61, "r²SCAN+rVV10": -0.73, "optB88-vdW": -0.41, "RPBE": 0.34}], "agreement": {"margin": 0.05, "all methods but RPBE": {"on_each_member's_sign": {"agree": 3, "disagree": 1}, "on_each_pair's_order": {"agree": 6, "disagree": 0}}, "all methods": {"on_each_member's_sign": {"agree": 1, "disagree": 3}, "on_each_pair's_order": {"agree": 6, "disagree": 0}}, "r²SCAN+rVV10 against rev-vdW-DF2": {"on_each_member's_sign": {"agree": 3, "disagree": 0, "too_close_to_tell": 1}, "on_each_pair's_order": {"agree": 6, "disagree": 0}, "mean_difference": -0.158, "mean_absolute_difference_as_percent_of_the_mean_size": 25.7, "mean_absolute_difference_in_changes_between_members_as_percent_of_their_mean_size": 14.6}, "optB88-vdW against rev-vdW-DF2": {"on_each_member's_sign": {"agree": 3, "disagree": 0, "too_close_to_tell": 1}, "on_each_pair's_order": {"agree": 6, "disagree": 0}, "mean_difference": 0.18, "mean_absolute_difference_as_percent_of_the_mean_size": 29.4, "mean_absolute_difference_in_changes_between_members_as_percent_of_their_mean_size": 6.0}, "RPBE against rev-vdW-DF2": {"on_each_member's_sign": {"agree": 1, "disagree": 2, "too_close_to_tell": 1}, "on_each_pair's_order": {"agree": 6, "disagree": 0}, "mean_difference": 0.917, "mean_absolute_difference_as_percent_of_the_mean_size": 149.8, "mean_absolute_difference_in_changes_between_members_as_percent_of_their_mean_size": 14.6}}}]}